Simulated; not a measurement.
{"property": "capture of carriers at a defect's level", "host": "α-quartz SiO₂", "formula": "SiO2", "space_group": "P3_221", "defect": "Ge on a site of Si next to Sn on a site of Si", "symbol": "Ge_Si–Sn_Si", "level": "(0/-1)", "series": ["Capture at the levels of Ge_Si–Sn_Si in α-quartz SiO₂", "Capture at the (0/-1) level of Ge_Si in α-quartz SiO₂, alone and with a neighbouring defect", "Capture at the (0/-1) level of Sn_Si in α-quartz SiO₂, alone and with a neighbouring defect"], "method": "Every value is calculated by DFT, and not measured, in our plane-wave PAW DFT code. Each is under its method's name: the screened hybrid HSE06; DD-r²SCAN, which is r²SCAN with a share of 1/ε∞ = 0.417 of unscreened exact exchange; the middle-range hybrid HISS; or plain r²SCAN, whose gap is too narrow. The cell has 144 sites, on r²SCAN's lattice, with one mean-value k-point and smooth cutoffs centred on 510 eV (HSE06 and HISS) and 540 eV (DD-r²SCAN and r²SCAN). Each charge's start came from a search of many sites, shapes and spins in r²SCAN and HSE06, on an earlier build. HSE06 relaxed those starts. To find two states that a downhill path joins, one charge's structure is then given the other charge and relaxed. Each method relaxed both states at those spins, and followed each along the line through the minima, with closed shells kept unpolarised. Lower electronic states were searched for at both minima's structures, and not at the other points. The points take a looser SCF tolerance than the default, which moved a test's energy by under 0.2 meV. Where the carrier leaves its orbital on the defect, the difference of the two curves is extended as a straight line. Levels have Kumagai and Oba's correction (Phys. Rev. B 89, 195205), and count from that method's own band edges. The ions beyond the cell are added, as a second vibration that a point charge displaces, to the relaxation energies, Huang–Rhys factors, light, barriers and cross-sections. Cross-sections follow Alkauskas, Yan and Van de Walle (Phys. Rev. B 90, 075202), on each method's anharmonic curves. All take HSE06's electron–phonon coupling with the bands within 26 meV of the edge, uncorrected for the cell's charge, and a point charge's Sommerfeld factor at HSE06's harmonic mean mass. That analysis is by our own code. There is no spin–orbit coupling, dispersion term, vibrational entropy or narrowing of the gap by vibrations.", "lab_check": {"result": "This kind missed most of the marks that were set before it was compared with measurements. Only its levels passed. The figures are HSE06's, mostly for Si, Ge and GaN, and no gate oxide or silicon nitride was checked.", "levels": "Passed in HSE06 and DD-r²SCAN, and missed in the other two. 55 of 57 were found, and missed by 0.13 eV on average (10% of the gap), and by up to 0.67. DD-r²SCAN's missed by 0.13, HISS's by 0.18 and r²SCAN's by 0.28. Differences within a host missed by 0.14 eV, which is 90% of their mean size, though those over 0.2 eV had the right sign in 93% of pairs. The only three in oxides (Ga₂O₃ and ZnO) were all about 0.4 eV too shallow (34 to 71% of their depth). HSE06's gaps of GaN and AlN are 8% too narrow, and the other hybrids' 5 to 16% too wide. Oxides' gaps may be further off.", "relaxation_energies": "Missed. 20 were too large by 0.17 eV on average (53% of the measured mean), as an offset and not a factor, and the other hybrids' were larger still. In GaN about 0.07 eV of that comes from how the measured ones are defined. Changes within a host were good to 28%, and those over 0.1 eV had the right sign in 96% of pairs. Ten phonon energies were 37% too low, largely as they leave out the ions beyond the cell.", "light": "Missed. All 16 energies were too low, by 0.45 eV on average (17%; DD-r²SCAN's missed by 12% and HISS's by 11%) and by up to 1.3 in ZnO, though changes over 0.2 eV within a host all had the right sign. Ten widths in GaN were within 11% on average, but their order was unreliable.", "cross_sections": "Missed badly. 30 of 44 got a value. The 16 that release under three times their relaxation energy were off by a median factor of 10, and by up to 10⁵. The other 14 were off by a median factor of about 6,000, and by up to 10¹⁰ or more, nearly all too low, as were all 7 at attractive centres.", "barriers": "Missed. The cross-sections' own had a value for only 11, which missed by 0.02 eV on average, or as much as their size. Of the 16 classical barriers on the curves, 8 were under 0.1 eV, and the rest were 0.12 to 2.3 eV. So a high barrier or a small cross-section here doesn't show that the real capture is slow."}, "known_error": "A random sample, of 69 levels of 25 defects, was repeated in HSE06 in a cell about twice as large, at one k-point. In gaps over 2 eV the levels moved by 0.3% of the gap on average, the relaxation energies by 1.5% of their mean and the barriers by 5% of theirs. In narrower gaps those were 1.3%, 7% and 27%, the last mostly in a few cases. Cross-sections typically moved under twofold, but at worst by over 10⁵ (in Ge). By the later, fuller set of those repeats, about one in nine distances between the minima, and one in seven Huang–Rhys factors, moved by 10% or more. Searching 26 crossings in all coordinates changed their barriers by about 20% of their mean, and lowered 5 by over 0.1 eV. In a small cell, VASP's HSE06 repeated 172 sums of the two relaxation energies to 0.3% of their mean in the wider gaps, and to 0.5% in the narrower. In one more it ended in another electronic state, and was 55% higher. A barrier that rests on an extended curve is rough. Searching 61 defects again, with three times the random moves, found a lower state at 7 of their 183 stable charges (4%).", "definitions": "Q is the mass-weighted distance along the straight line from the higher charge's minimum (x = 0) to the lower's (x = 1). A charge's relaxation energy is its energy at the other's structure above its own minimum. Its phonon energy is from the cell's curvature along Q about that minimum, and its Huang–Rhys factor counts the phonons in its relaxation. A barrier on the curves is the least classical energy at which the two states meet, with the carrier at its band's edge. Tunnelling or a crossing off the line can make a real activation energy far lower, and a repulsive centre's field adds to it. Marcus's is (released − λ)²/4λ, for the mean relaxation energy λ, where the two are within twofold. A capture is inverted if it releases more than the final charge's relaxation energy. Light's energies are vertical ones, between the level and that band's edge. They're given where they lie in the gap and both charges keep the carrier on the defect, and don't show that it glows. A width is at half height, for a Gaussian. It takes one vibration along the line for all those in the cell, and so is narrower than they would give wherever soft and stiff ones both take part. A cross-section is for direct capture by many phonons alone, into one final structure, and is the coefficient over √(3kT/m), with the density-of-states mass. It leaves out capture through excited or hydrogen-like states, other vibrations, Auger capture and light, so a real one can be far larger. The carrier is taken to be in its band, though many oxides trap holes by themselves. A host's atom between the sites, with an empty site beside it, has sometimes just swung aside by about 1 Å, with its bonds whole. A small v is a vacancy.", "notes_with_values_in_HSE06_unless_they_name_another_method": ["Some of these results are doubtful; see the notes after them."], "band_gap_eV": {"HSE06": 7.82, "DD-r²SCAN": 10.58, "HISS": 8.97, "r²SCAN": 6.61}, "level_above_valence_band_eV": {"HSE06": 6.08, "DD-r²SCAN": 7.94, "HISS": 7.01, "r²SCAN": 5.06}, "distance_between_the_minima_u½Å": {"HSE06": 5.72, "DD-r²SCAN": 6.03, "HISS": 5.96, "r²SCAN": 5.75}, "longest_move_of_an_atom_Å": {"HSE06": 0.63, "DD-r²SCAN": 0.69, "HISS": 0.67, "r²SCAN": 0.63}, "part_of_each_relaxation_energy_from_ions_beyond_the_cell_eV": 0.33, "states": [{"charge": 0, "net_spin_μB": 0, "structure_in_HSE06": "One Ge lies on a 4-fold site of Si, with 4 O at 1.72 to 1.73 Å. One Sn lies on a 4-fold site of Si, with 4 O at 1.90 to 1.91 Å. Those two atoms are 3.27 Å apart.", "relaxation_energy_eV": {"HSE06": 2.04, "DD-r²SCAN": 2.3, "HISS": 2.26, "r²SCAN": 1.94}, "phonon_energy_meV": {"HSE06": 21, "DD-r²SCAN": 22, "HISS": 22, "r²SCAN": 21}, "Huang_Rhys_factor": {"HSE06": 83.0, "DD-r²SCAN": 91.0, "HISS": 91.0, "r²SCAN": 81.0}}, {"charge": -1, "net_spin_μB": 1, "structure_in_HSE06": "One Ge lies on a 4-fold site of Si, with 4 O at 1.71 to 1.75 Å. One Sn lies 0.31 Å from a 4-fold site of Si, with 4 O at 1.97 to 2.08 Å. Those two atoms are 3.00 Å apart.", "relaxation_energy_eV": {"HSE06": 1.5, "DD-r²SCAN": 1.83, "HISS": 1.73, "r²SCAN": 1.42}, "phonon_energy_meV": {"HSE06": 26, "DD-r²SCAN": 28, "HISS": 28, "r²SCAN": 26}, "Huang_Rhys_factor": {"HSE06": 47.0, "DD-r²SCAN": 56.0, "HISS": 53.0, "r²SCAN": 45.0}}], "electron_capture": {"reaction": "Ge_Si–Sn_Si(0) + e⁻ → Ge_Si–Sn_Si(-1)", "centre": "neutral", "energy_released_eV": {"HSE06": 1.74, "DD-r²SCAN": 2.64, "HISS": 1.96, "r²SCAN": 1.55}, "barrier_on_the_curves_eV": {"HSE06": 0.03, "DD-r²SCAN": "not found, as the level stops moving", "HISS": 0.03, "r²SCAN": 0.01}, "Marcus's_barrier_eV": {"HSE06": 0.0, "DD-r²SCAN": 0.04, "HISS": 0.0, "r²SCAN": 0.0}, "emitted_light_eV": {"HSE06": 0.24, "DD-r²SCAN": 0.82, "HISS": 0.23, "r²SCAN": 0.13}, "absorbed_light_that_frees_the_carrier_eV": {"HSE06": 3.78, "DD-r²SCAN": 4.94, "HISS": 4.22, "r²SCAN": 3.49}, "doubts_on_the_cross_section": "A value over 8.7e-14 cm² passes what s-wave scattering allows at 300 K, so it only shows that the capture is very fast.", "direct_multiphonon_cross_section_at_300_K_cm²": {"HSE06": 3.3e-13, "HISS": 3.6e-13, "r²SCAN": 4.4e-13}, "its_range_among_the_hybrids_in_decades": 0.0, "in_HSE06": {"coupling_eV_per_u½Å": 0.1, "coupling_taken_at": "Ge_Si–Sn_Si(-1)", "Sommerfeld_factor_at_300_K": 1.0, "coefficient_at_300_K_cm³_per_s": 5.5e-06, "cross_section_cm²": {"150 K": 4e-13, "450 K": 2.9e-13}, "its_activation_energy_near_300_K_eV": -0.01}}, "hole_capture": {"reaction": "Ge_Si–Sn_Si(-1) + h⁺ → Ge_Si–Sn_Si(0)", "centre": "attractive", "energy_released_eV": {"HSE06": 6.08, "DD-r²SCAN": 7.94, "HISS": 7.01, "r²SCAN": 5.06}, "barrier_on_the_curves_eV": {"HSE06": "over 2.5", "DD-r²SCAN": "over 2.5", "HISS": "over 2.5"}, "Marcus's_barrier_eV": {"HSE06": "over 2.5", "DD-r²SCAN": "over 2.5", "HISS": "over 2.5", "r²SCAN": 1.69}, "emitted_light_eV": {"HSE06": 4.04, "DD-r²SCAN": 5.64, "HISS": 4.75, "r²SCAN": 3.12}, "its_width_at_0_K_eV": {"HSE06": 0.64, "DD-r²SCAN": 0.66, "HISS": 0.66, "r²SCAN": 0.63}, "absorbed_light_that_frees_the_carrier_eV": {"HSE06": 7.59, "DD-r²SCAN": 9.76, "HISS": 8.74, "r²SCAN": 6.48}, "doubts_on_the_cross_section": "An attractive centre often captures much faster through its hydrogen-like states.", "direct_multiphonon_cross_section_at_300_K_cm²": {"HSE06": "under 1e-24", "DD-r²SCAN": "under 1e-24", "HISS": "under 1e-24", "r²SCAN": "under 1e-24"}, "in_HSE06": {"coupling_eV_per_u½Å": 0.011, "coupling_taken_at": "Ge_Si–Sn_Si(0)", "Sommerfeld_factor_at_300_K": 63.0}}, "agreement_between_methods": {"the_level_lies": {"in the gap's upper half": "HSE06, DD-r²SCAN, HISS and r²SCAN"}, "the_lower_barrier_on_the_curves_is": {"the electron's": "HSE06, HISS and r²SCAN"}, "the_electron's_capture_is": {"inverted": "HSE06, DD-r²SCAN, HISS and r²SCAN"}, "the_hole's_capture_is": {"inverted": "HSE06, DD-r²SCAN, HISS and r²SCAN"}, "range_of_λ_among_the_hybrids_as_percent_of_its_mean": 15}, "atoms_in_HSE06": {"orbital_that_takes_the_carrier": "By Löwdin's projections at x = 0.5 and one k-point, which can make like atoms differ, it has 47% on Sn1 (mostly s), 15% on O2 (mostly p) and 10% on O6 (mostly p), and 1% on the half of the atoms that is furthest from the defect.", "bonds_and_near_distances_that_change_most_Å_from_0_to_-1": ["O2–Sn1 1.914 → 2.081", "O6–Sn1 1.901 → 2.021", "O7–Sn1 1.909 → 1.982", "O5–Sn1 1.900 → 1.969", "Si2–O7 1.604 → 1.575", "O5–Si1 1.608 → 1.584"], "columns": "atom | place at x = 0, in Å from the defect's middle | move to x = 1, in Å | moments at x = 0 and 1, in μB | Bader charges likewise", "nearest_atoms": ["Ge1 | 0.48 -1.24 -0.95 | -0.15 0.01 0.03 | 0.00 0.04 | 2.62 2.56", "Sn1 | -0.48 1.24 0.95 | 0.25 -0.11 -0.12 | 0.00 0.41 | 2.61 2.03", "O1 | -0.50 -2.55 -1.48 | 0.10 -0.18 0.07 | 0.00 0.00 | -1.50 -1.52", "O2 | -0.61 0.01 -0.51 | -0.38 -0.20 -0.07 | 0.00 0.22 | -1.28 -1.24", "O3 | 1.53 -0.67 -2.20 | -0.12 0.03 0.02 | 0.00 0.01 | -1.49 -1.51", "O4 | 1.44 -1.75 0.40 | -0.04 0.01 -0.03 | 0.00 0.02 | -1.50 -1.52", "O5 | -1.12 2.90 0.29 | 0.00 -0.09 0.03 | 0.00 0.03 | -1.48 -1.53", "O6 | 1.30 1.49 1.57 | -0.10 0.42 0.45 | 0.00 0.15 | -1.48 -1.51", "O7 | -1.53 0.53 2.38 | 0.07 0.05 -0.10 | 0.00 0.02 | -1.48 -1.54", "Si1 | -2.10 3.25 -0.94 | 0.03 -0.06 0.05 | 0.00 0.00 | 3.34 3.33", "Si2 | -3.04 0.83 2.83 | 0.10 0.00 -0.07 | 0.00 0.00 | 3.34 3.34", "O8 | 2.15 1.87 4.02 | 0.20 -0.11 0.28 | 0.00 0.01 | -1.68 -1.68"]}, "curves_in_HSE06": {"columns": "x | Q in u½Å | the cell's energy in eV above its own minimum, of Ge_Si–Sn_Si(0) | of Ge_Si–Sn_Si(-1). Brackets mark a point that the curve leaves out, as one charge's electrons are changing their state there or before it, and a dash one that wasn't obtained.", "points": ["-1.02 | -5.82 | 2.622 | 3.500", "-0.78 | -4.48 | 1.431 | 2.502", "-0.55 | -3.14 | 0.640 | 1.856", "-0.29 | -1.68 | 0.165 | 1.450", "0.00 | 0.00 | 0.000 | 1.171", "0.17 | 0.95 | 0.046 | 1.003", "0.33 | 1.91 | 0.179 | 0.782", "0.50 | 2.86 | 0.401 | 0.518", "0.67 | 3.82 | 0.722 | 0.261", "0.83 | 4.77 | 1.155 | 0.072", "1.00 | 5.72 | 1.710 | 0.000", "1.24 | 7.08 | 2.727 | 0.166", "1.45 | 8.29 | 3.848 | 0.608", "1.68 | 9.59 | 5.265 | 1.395", "1.92 | 11.00 | 7.017 | 2.583"]}, "host_crystal": {"primitive_cell_Å": ["4.9192 0.0000 0.0000", "-2.4596 4.2602 0.0000", "0.0000 0.0000 5.4160"], "supercell_matrix": [[-2, 1, 0], [-2, -3, 0], [2, 1, 2]], "nearest_image_Å": 13, "means_over_directions_in_r²SCAN": {"optical_permittivity": 2.4, "static_permittivity": 4.5, "mean_longitudinal_optical_phonon_meV": 124}, "masses_of_one_band_and_valley_in_HSE06": {"electron": {"density_of_states": 0.49, "harmonic_mean": 0.49}, "hole": {"density_of_states": 4.2, "harmonic_mean": 3.0}}}, "notes_on_the_results": {"notes_with_values_in_HSE06_unless_they_name_another_method": ["The search for starts, in HSE06 or r²SCAN, met a state well under its own lowest Ge_Si–Sn_Si(-1), at this charge or another, in which the host had rearranged further or another defect had formed. That state wasn't taken as a start.", "In HSE06, DD-r²SCAN, HISS and r²SCAN an atom moves by over 0.6 Å, so one straight vibration describes the change only roughly.", "In DD-r²SCAN the level stops moving along the line before it reaches the conduction band. An excited state, which an extended curve may follow, or other motions could still take it there, so this doesn't show that electrons are captured slowly.", "A level that involves a strongly relaxed state can depend on the cell. "]}, "run_times": ["HSE06 relaxation and search for lower electronic states in our DFT code, 3 runs (144 atoms): 17 to 32 s each on one H100.", "HSE06 in our DFT code: both charges' relaxations, the points of both curves, and the searches for lower electronic states (144 atoms): 133 s on one H100.", "HSE06 relaxation of the perfect supercell, and band edges in the primitive cell, in our DFT code (144 atoms): 15 s on one H200.", "HSE06 electron–phonon couplings with the band edges in our DFT code (144 atoms): 110 s on one H100.", "DD-r²SCAN in our DFT code: both charges' relaxations, the points of both curves, and the searches for lower electronic states (144 atoms): 230 s on one H100.", "DD-r²SCAN relaxation of the perfect supercell, and band edges in the primitive cell, in our DFT code (144 atoms): 14 s on one H200.", "HISS in our DFT code: both charges' relaxations, the points of both curves, and the searches for lower electronic states (144 atoms): 292 s on one H100.", "HISS relaxation of the perfect supercell, and band edges in the primitive cell, in our DFT code (144 atoms): 24 s on one H200.", "r²SCAN in our DFT code: both charges' relaxations, the points of both curves, and the searches for lower electronic states (144 atoms): 608 s on 32 vCPUs (AMD EPYC 9755).", "r²SCAN relaxation of the perfect supercell, and band edges in the primitive cell, in our DFT code (144 atoms): 10 s on 32 vCPUs (AMD EPYC)."]}